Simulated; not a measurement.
{"formula": "Mg7Ir2Au2", "space_group": "P-1", "property": "Bader charges", "method": {"name": "r²SCAN, with Bader's analysis of the density", "program": "our DFT code", "known_error": "In our tests on over 100 crystals, our DFT code's and VASP's mean charges of an element differed by 0.01 e in the median, and by about 0.3 e at most, in perchlorates, where our DFT code's match a calculation with all the electrons."}, "notes": ["A Bader charge is not an oxidation state: in a salt it's usually smaller, and in an alloy it also counts how the atoms share the space.", "Our own script averages the atoms' charges, and gives any maximum of the density on a bond between two like atoms of a non-metal or metalloid to those atoms.", "Electrons between the atoms, as in an electride, count as an atom's unless the density has a maximum there.", "The values leave out spin–orbit coupling."], "structure": {"cell": {"a": 5.255, "b": 6.282, "c": 6.804, "alpha": 92.54, "beta": 108.94, "gamma": 107.41}, "sites": [["Mg", "1a", 0, 0, 0], ["Mg", "2i", 0.1544, 0.6977, 0.3885], ["Mg", "2i", 0.417, 0.0223, 0.7816], ["Mg", "2i", 0.4822, 0.4644, 0.2072], ["Ir", "2i", 0.1371, 0.6488, 0.9222], ["Au", "2i", 0.2063, 0.1837, 0.4226]], "relaxed_in": "r²SCAN", "starting_structure": "a calculated one from the Alexandria database"}, "values": {"mean_charges_e": {"Mg": 1.54, "Ir": -3.07, "Au": -2.32}, "mean_basin_volumes_Å3": {"Mg": 6.6, "Ir": 39.9, "Au": 37.3}}, "ground_state": {"method": "r²SCAN", "program": "our DFT code", "energy_above_hull_meV_per_atom": 62, "magnetic_order": "none"}, "run_times": {"this_property": ["Our DFT code, r²SCAN single point with Bader charges (11 atoms, 480 k-points): 26 s on 16 vCPUs (AMD EPYC)."]}}